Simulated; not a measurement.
{"series": "recombinative desorption, as the site changes (reaction: I* + H* → HI(g); crystal: Si; face: (001)-2×1; cover of the other sites: none; site's atoms: Ge and Ge)", "what_changes": "the site", "about": "These values are gathered from the members' own records, and the series may have further members that aren't given here. A pair of members is compared in the methods that have both. The methods disagree on it if two put it in opposite orders, each by more than any stated margin, and it's otherwise too close to tell if one is within that margin. Signs are counted likewise. A percentage is null where the mean size is within the margin. Agreement between methods doesn't show that they're right.", "quantities": [{"quantity": "the largest rise on the whole way from the reactants to the products, any desorption included, in eV", "methods_and_checks": ["Plane-wave PAW DFT on slabs in the DFT code, with no zero-point terms. A learned potential proposed the structures, r²SCAN+rVV10 converged them, and any other method is a single point on those. This sort of step missed our check against measurements. Against 6 measured barriers to the desorption of H₂ from Si, Ge and diamond, and of HCl and HBr from Ge, with zero-point terms added and the lowest of our mechanisms for each, r²SCAN+rVV10 was off by 0.33 eV on average (15% of their mean size), and too high in 4. On the same structures the error was 0.34 eV (15%) in HSE06-D3(BJ), 0.43 eV (19%) in rev-vdW-DF2, 0.49 eV (21%) in RPBE. Of 8 differences over 0.3 eV between those cases, r²SCAN+rVV10 had the right sign in 8, and was off by 0.63 eV (39%) on average. Most of the references rest on desorption peaks with an assumed prefactor, and are uncertain by about 15%. The largest misses, on diamond, are each for one mechanism. RPBE has no dispersion term, so can put a state that dispersion binds, as it does a large adsorbed molecule, far too high. The methods' agreement is therefore also counted without it."], "members": [{"member": "at facing atoms of two dimer rows (Ge–I and Ge–H)", "note": "No saddle was found. Its own record lists a doubt.", "r²SCAN+rVV10": 2.14, "HSE06-D3(BJ)": 2.14, "rev-vdW-DF2": 1.61, "RPBE": 1.2}, {"member": "at neighbouring atoms of two dimers in one row (Ge–I and Ge–H)", "note": "No path was found."}, {"member": "at the two atoms of one dimer (Ge–I and Ge–H)", "r²SCAN+rVV10": 2.31, "HSE06-D3(BJ)": 2.38, "rev-vdW-DF2": 1.98, "RPBE": 1.55}], "agreement": {"margin": 0.03, "all methods but RPBE": {"on_each_member's_sign": {"agree": 2, "disagree": 0}, "on_each_pair's_order": {"agree": 1, "disagree": 0}}, "all methods": {"on_each_member's_sign": {"agree": 2, "disagree": 0}, "on_each_pair's_order": {"agree": 1, "disagree": 0}}, "HSE06-D3(BJ) against r²SCAN+rVV10": {"on_each_member's_sign": {"agree": 2, "disagree": 0}, "on_each_pair's_order": {"agree": 1, "disagree": 0}, "mean_difference": 0.035, "mean_absolute_difference_as_percent_of_the_mean_size": 1.6, "mean_absolute_difference_in_changes_between_members_as_percent_of_their_mean_size": 41.2}, "rev-vdW-DF2 against r²SCAN+rVV10": {"on_each_member's_sign": {"agree": 2, "disagree": 0}, "on_each_pair's_order": {"agree": 1, "disagree": 0}, "mean_difference": -0.43, "mean_absolute_difference_as_percent_of_the_mean_size": 19.3, "mean_absolute_difference_in_changes_between_members_as_percent_of_their_mean_size": 117.6}, "RPBE against r²SCAN+rVV10": {"on_each_member's_sign": {"agree": 2, "disagree": 0}, "on_each_pair's_order": {"agree": 1, "disagree": 0}, "mean_difference": -0.85, "mean_absolute_difference_as_percent_of_the_mean_size": 38.2, "mean_absolute_difference_in_changes_between_members_as_percent_of_their_mean_size": 105.9}}}, {"quantity": "the reaction energy, in eV", "methods_and_checks": ["Plane-wave PAW DFT on slabs in the DFT code, with no zero-point terms. A learned potential proposed the structures, r²SCAN+rVV10 converged them, and any other method is a single point on those. This sort of step missed our check against measurements. Against 6 measured barriers to the desorption of H₂ from Si, Ge and diamond, and of HCl and HBr from Ge, with zero-point terms added and the lowest of our mechanisms for each, r²SCAN+rVV10 was off by 0.33 eV on average (15% of their mean size), and too high in 4. On the same structures the error was 0.34 eV (15%) in HSE06-D3(BJ), 0.43 eV (19%) in rev-vdW-DF2, 0.49 eV (21%) in RPBE. Of 8 differences over 0.3 eV between those cases, r²SCAN+rVV10 had the right sign in 8, and was off by 0.63 eV (39%) on average. Most of the references rest on desorption peaks with an assumed prefactor, and are uncertain by about 15%. The largest misses, on diamond, are each for one mechanism. RPBE has no dispersion term, so can put a state that dispersion binds, as it does a large adsorbed molecule, far too high. The methods' agreement is therefore also counted without it."], "members": [{"member": "at facing atoms of two dimer rows (Ge–I and Ge–H)", "note": "Its own record lists a doubt.", "r²SCAN+rVV10": 2.14, "HSE06-D3(BJ)": 2.14, "rev-vdW-DF2": 1.61, "RPBE": 1.2}, {"member": "at neighbouring atoms of two dimers in one row (Ge–I and Ge–H)", "note": "Its own record lists a doubt.", "r²SCAN+rVV10": 2.18, "HSE06-D3(BJ)": 2.19, "rev-vdW-DF2": 1.67, "RPBE": 1.28}, {"member": "at the two atoms of one dimer (Ge–I and Ge–H)", "r²SCAN+rVV10": 2.31, "HSE06-D3(BJ)": 2.38, "rev-vdW-DF2": 1.98, "RPBE": 1.55}], "agreement": {"margin": 0.03, "all methods but RPBE": {"on_each_member's_sign": {"agree": 3, "disagree": 0}, "on_each_pair's_order": {"agree": 3, "disagree": 0}}, "all methods": {"on_each_member's_sign": {"agree": 3, "disagree": 0}, "on_each_pair's_order": {"agree": 3, "disagree": 0}}, "HSE06-D3(BJ) against r²SCAN+rVV10": {"on_each_member's_sign": {"agree": 3, "disagree": 0}, "on_each_pair's_order": {"agree": 3, "disagree": 0}, "mean_difference": 0.0267, "mean_absolute_difference_as_percent_of_the_mean_size": 1.2, "mean_absolute_difference_in_changes_between_members_as_percent_of_their_mean_size": 41.2}, "rev-vdW-DF2 against r²SCAN+rVV10": {"on_each_member's_sign": {"agree": 3, "disagree": 0}, "on_each_pair's_order": {"agree": 3, "disagree": 0}, "mean_difference": -0.457, "mean_absolute_difference_as_percent_of_the_mean_size": 20.7, "mean_absolute_difference_in_changes_between_members_as_percent_of_their_mean_size": 117.6}, "RPBE against r²SCAN+rVV10": {"on_each_member's_sign": {"agree": 3, "disagree": 0}, "on_each_pair's_order": {"agree": 3, "disagree": 0}, "mean_difference": -0.867, "mean_absolute_difference_as_percent_of_the_mean_size": 39.2, "mean_absolute_difference_in_changes_between_members_as_percent_of_their_mean_size": 105.9}}}]}